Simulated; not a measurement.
{"formula": "MgPd2PtO6", "space_group": "Cmmm", "property": "refractive index and optical absorption", "method": {"name": "r²SCAN with spin–orbit coupling, by independent particles, without excitons, local fields or phonons", "program": "dft"}, "notes": ["Optical spectrum by independent particles, in the DFT code with r²SCAN and spin–orbit coupling, on the structure that r²SCAN relaxed, without excitons, local fields or phonons. Each transition is smeared by 0.1 eV, which limits how well an onset is placed."], "caution": "Some of these results are doubtful; see the notes after them.", "structure": {"cell": {"a": 7.094, "b": 9.887, "c": 3.153}, "sites": [["Mg", "2a", 0, 0, 0], ["Pd", "4f", 0.25, 0.25, 0.5], ["Pt", "2b", 0.5, 0, 0], ["O", "4j", 0, 0.149, 0.5], ["O", "8p", 0.2101, 0.3737, 0]], "relaxed_in": "r²SCAN", "starting_structure": "a calculated one from the Open Quantum Materials Database"}, "values": {"refractive_index_at_589_nm": null, "onset_of_direct_absorption_at_1_per_μm_eV": null}, "ground_state": {"method": "r²SCAN", "program": "dft", "energy_above_hull_meV_per_atom": 39, "magnetic_order": "none"}, "notes_on_the_results": {"notes": ["Since the spectrum couldn't be moved to HSE06's gap, none of the figures in these notes is given as a value.", "The coupling has inverted r²SCAN's bands, as their symmetry shows, so the gap has closed and opened again. A shift would move such a gap the wrong way. So the spectrum isn't moved to HSE06's gap. r²SCAN's least direct gap is 0.03 eV with the coupling and 0.07 without, and its band gap 0.01 and 0.05.", "Averaged over polarisations, absorption reaches 1 per μm (10⁴ cm⁻¹) at 0.05 eV, which is 0.05 eV above the band gap of 0.01 eV, and 10 per μm at 0.66 eV. At 589 nm (2.10 eV) it is 37 per μm.", "Some polarisation reaches 1 per μm at 0.04 eV, and at 0.21 eV all of them do, a spread of 0.17 eV. By axis, it is first reached at 0.10 eV along a, 0.21 eV along b and 0.04 eV along c.", "Up to 7 eV, the mean ε₂ has peaks of 21 at 0.1 eV, 15 at 1.4 eV and 5.0 at 5.9 eV.", "With the ions held, the mean permittivity is 74.08 in the static limit, for a long-wave index of 8.61 and a birefringence of 8.300. At 589 nm the mean refractive index is 3.33 (3.41 along a, 3.48 along b and 3.15 along c), with a birefringence of 0.331. That photon's energy lies above the direct gap, so the index there is the real part of a complex one, and can change fast with the wavelength. The mean index doesn't rise from 656 nm to 486, where it is 3.41 and 2.92, so it has no Abbe number.", "Sunlight (AM1.5G) offers 69.0 mA/cm² above the band gap of 0.01 eV, of which a film 500 nm thick on a mirror, with no reflection at its front, absorbs 68.9. With only the radiative loss of a perfect absorber with that gap, the film's efficiency would be 0.1%.", "Without the coupling, by the same functional and shift, absorption would reach 1 per μm at 0.17 eV, which is 0.12 eV above its band gap of 0.05 eV; at 589 nm the absorption would be 42 per μm and the index 3.31; the film's efficiency would be 0.1%.", "With the coupling the unshifted direct gap is under 0.15 eV. In this sum one k-point at so narrow a gap stands for its whole cell of the mesh, or is missed, so the absorption near the edge and the permittivity can be out several times over.", "The remaining notes are on the crystal's structure and ground state.", "In r²SCAN, a gap as narrow as this crystal's is often half the real one, or less."], "on_the_method": {"known_error": "Our tests don't cover a spectrum that fails its checks."}}, "run_times": {"this_property": ["r²SCAN single point, 2 runs (10 atoms): 8 s (105 k-points) and 12 s (360 k-points) on 4 vCPUs (AMD EPYC).", "HSE06 single point with band energies, 2 runs (10 atoms, 150 k-points): 25 s (bands at 5 k-points) and 31 s (bands at 4 k-points) on 16 vCPUs (AMD EPYC).", "HSE06 single point (10 atoms, 150 k-points): 41 s on 16 vCPUs (AMD EPYC).", "r²SCAN+SOC single point with band energies (10 atoms, 256 k-points, with a search for the band edges over many further k-points): 19 s on 16 vCPUs (AMD EPYC).", "r²SCAN+SOC ground state and band symmetries (10 atoms, 360 k-points): 35 s on 16 vCPUs (AMD EPYC).", "r²SCAN+SOC single point with independent-particle optics (10 atoms, 432 k-points, 11,664-point k-mesh for the optics, 84 empty bands): 18 min on 32 vCPUs (AMD EPYC).", "r²SCAN single point with independent-particle optics (10 atoms, 432 k-points, 11,664-point k-mesh for the optics, 42 empty bands): 2.8 min on 16 vCPUs (AMD EPYC).", "r²SCAN single point with independent-particle optics (10 atoms, 504 k-points, 42 empty bands): 21 min on 4 vCPUs (AMD EPYC).", "Together these used 13 vCPU-hours."]}}